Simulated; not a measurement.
{"formula": "Pa3Rh3Sb4", "space_group": "I-43d", "property": "relaxed structure and formation energy", "method": {"name": "r²SCAN", "program": "dft", "known_error": "On compounds of Pa to Cm in our tests, with or without rVV10, it missed over 50 measured formation enthalpies by 0.07 to 0.08 eV per atom and 147 volumes by 2.2% on average. Its competing phases and elements may have used any of our builds. Put on one zero, their energies agreed within 0.13 meV per atom in nine of ten, but about one magnetic run in fifty ended in another state."}, "notes": ["A learned potential took the relaxation's first steps, and DFT finished it. No distortion of lower symmetry was looked for, except any that an order of spins or orbitals brings, so the crystal may be unstable against one.", "The values with spin–orbit coupling rest on a further run, with no atom moved. All the others leave it out. With Pa to Cm we haven't tested the coupling's effect on the formation energy against measurement, and it can differ much between functionals and between programs.", "The hull is built from a list of measured and predicted phases of these elements, in the same method. Most of those were relaxed by a learned potential and then loosely by DFT, which in a few left the potential's cell as it was.", "In our tests the cohesive energies of 22 transition metals missed by 0.4 eV per atom on average, and a compound carries its elements' errors in proportion.", "In our tests the cohesive energies of Th to Cm missed by up to 1 eV per atom.", "Our list of phases has no other structure of this formula, so none was compared.", "Few compounds of Pa have been made, so a missing competing phase is likelier than usual.", "Protactinium has no stable isotope, so this crystal is radioactive."], "caution": "Some of these results are doubtful; see the notes after them.", "structure": {"cell": {"a": 9.608}, "sites": [["Pa", "12a", 0.375, 0, 0.25], ["Rh", "12b", 0.875, 0, 0.25], ["Sb", "16c", 0.0854, 0.0854, 0.0854]], "relaxed_in": "r²SCAN", "before_relaxation": {"source": "a calculated one from the Alexandria database", "space_group": "I-43d", "cell": {"a": 9.636}, "sites": [["Pa", "12a", 0.375, 0, 0.25], ["Rh", "12b", 0.875, 0, 0.25], ["Sb", "16c", 0.0865, 0.0865, 0.0865]]}}, "values": {"formation_energy_eV_per_atom": -0.943, "energy_above_hull_meV_per_atom": 0, "cohesive_energy_eV_per_atom": 5.51, "band_gap_eV": 0.45, "gap_is_direct": false, "least_direct_gap_eV": 0.67, "density_g_per_cm3": 11.15, "volume_Å3_per_atom": 22.17, "magnetic_order": "none", "formation_energy_with_spin_orbit_eV_per_atom": -0.966, "band_gap_with_spin_orbit_eV": 0.37, "least_direct_gap_with_spin_orbit_eV": 0.55, "dimensions_of_bonding": 3, "is_polar": false, "nearest_neighbours_Å": {"Rh–Sb": 2.69, "Pa–Rh": 2.94}, "neighbours": {"Pa": "4 Rh at 2.94 Å and 8 Sb (4 at 3.30 and 4 at 3.35 Å)", "Rh": "4 Sb at 2.69 Å and 4 Pa at 2.94 Å", "Sb": "3 Rh at 2.69 Å and 6 Pa (3 at 3.30 and 3 at 3.35 Å)"}, "shortest_distances_of_other_pairs_Å": {"Sb–Sb": 3.56}, "lowest_mixture_of_other_formulas": [{"formula": "PaRhSb", "space_group": "F-43m", "share_of_atoms": 0.825, "formation_energy_eV_per_atom": -0.883, "structure_is_by_analogy": true}, {"formula": "RhSb3", "space_group": "Im-3", "share_of_atoms": 0.1, "formation_energy_eV_per_atom": -0.443, "structure_is_from": "the Materials Project"}, {"formula": "PaSb2", "space_group": "P4/nmm", "share_of_atoms": 0.075, "formation_energy_eV_per_atom": -0.632, "structure_is_from": "the Materials Project"}], "energy_above_that_mixture_meV_per_atom": -123}, "notes_on_the_results": {"notes": ["With a gap as narrow as this crystal's, r²SCAN can put the wrong valley lowest, as it does in Ge.", "The formation energy is relative to tetragonal Pa, fcc Rh and rhombohedral Sb.", "The relaxed crystal is itself among the listed phases, one built by analogy with a form of U₃Rh₃Sb₄.", "No moments survive from a start with parallel spins.", "The band gap is indirect, from H to a point near k = (0.1, 0, 0). The least direct gap lies at a point near k = (0.76, 0, 0). Here k is in the reciprocal axes of the conventional cell.", "Spin–orbit coupling changes the gap by at most a third, and on average narrows the direct gaps by under a third of the least one, so the bands are taken not to be inverted by it. Its band edges weren't searched for again with spin–orbit coupling, so its gap with that may be too wide.", "In r²SCAN, a gap as narrow as this crystal's is often half the real one, or less."]}, "run_times": {"relaxation_and_ground_state": ["The learned potential PET-MAD, first guess at the structure, which DFT may not use (20 atoms): 13 s on 4 vCPUs (AMD EPYC).", "r²SCAN single point, 4 runs (20 atoms): from 18 s (3×3×3 k-mesh) to 54 s (128 k-points) on 4 vCPUs (Intel Xeon), summing to 2.5 min.", "r²SCAN relaxation (20 atoms, 4×4×4 k-mesh, 4 steps): 24 s on 16 vCPUs (Intel Xeon).", "r²SCAN single point with band energies, 2 runs (20 atoms, 4×4×4 k-mesh): 31 s (bands at 33 k-points) and 39 s (bands at 21 k-points) on 16 vCPUs (Intel Xeon).", "r²SCAN+SOC single point with band energies, 2 runs (20 atoms, 3×3×3 k-mesh, bands at 11 k-points): 22 to 34 s each on 16 vCPUs.", "Together these used 51 vCPU-minutes."]}}